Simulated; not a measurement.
{"formula": "Sr3As2", "space_group": "P-3m1", "property": "relaxed structure and formation energy", "method": {"name": "r²SCAN+rVV10", "program": "dft"}, "notes": ["A learned potential took the relaxation's first steps, and DFT finished it. No distortion of lower symmetry was looked for, except any that an order of spins or orbitals brings, so the crystal may be unstable against one.", "The hull is built from a list of measured and predicted phases of these elements, in the same method. Most of those were relaxed by a learned potential and then loosely by DFT, which in a few left the potential's cell as it was.", "A label such as Sr1 counts that element's sites, in the structure's order.", "The formation energy is relative to fcc Sr (ferromagnetic in r²SCAN+rVV10, unlike the real metal; the moments lower that metal by about 8 meV per Sr atom) and grey As."], "caution": "Some of these results are doubtful; see the notes after them.", "values": {"formation_energy_eV_per_atom": -1.331, "energy_above_hull_meV_per_atom": 26, "cohesive_energy_eV_per_atom": 3.72, "band_gap_eV": 0.98, "gap_is_direct": false, "least_direct_gap_eV": 1.28, "density_g_per_cm3": 4.24, "volume_Å3_per_atom": 32.35, "magnetic_order": "none", "dimensions_of_bonding": 3, "is_polar": false, "nearest_neighbours_Å": {"Sr–As": 3.08}, "neighbours": {"Sr1": "6 As at 3.36 Å [SrAs₆ octahedron, angles 78 to 102°]", "Sr2": "5 As (3 at 3.08, 1 at 3.19 and 1 at 3.69 Å) [distorted SrAs₅ trigonal bipyramid]", "As": "8 Sr at 3.08 to 3.69 Å"}, "shortest_distances_of_other_pairs_Å": {"Sr–Sr": 3.72}, "lowest_mixture_of_other_formulas": [{"formula": "Sr5As3", "space_group": "P6_3/mcm", "share_of_atoms": 0.533, "formation_energy_eV_per_atom": -1.293, "structure_is_from": "the Materials Project"}, {"formula": "Sr4As3", "space_group": "Pbam", "share_of_atoms": 0.467, "formation_energy_eV_per_atom": -1.366, "structure_is_from": "the Materials Project"}], "energy_above_that_mixture_meV_per_atom": -4}, "measured": ["Measured on Sr3As2 (phase not stated): formation enthalpy -147.3 kcal/mol, or -1.278 eV/atom (298 K).", "Measured on Sr3As2 (phase not stated): formation enthalpy -147.3 kcal/mol (298 K)."], "structure": {"cell": {"a": 5.211, "c": 6.88}, "sites": [["Sr", "1a", 0, 0, 0], ["Sr", "2d", "1/3", "2/3", 0.3175], ["As", "2d", "1/3", "2/3", 0.7819]], "relaxed_in": "r²SCAN+rVV10", "before_relaxation": {"source": "a calculated one from the Alexandria database", "space_group": "P-3m1", "cell": {"a": 5.157, "c": 7.361}, "sites": [["Sr", "1a", 0, 0, 0], ["Sr", "2d", "1/3", "2/3", 0.3316], ["As", "2d", "1/3", "2/3", 0.7763]]}}, "notes_on_the_results": {"notes": ["Through its 6 As, Sr1 shares faces with 6 Sr, edges with 6 Sr, and corners with 12 Sr (Sr–As–Sr 117 to 166°). Through its 5 As, Sr2 shares faces with 3 Sr, edges with 6 Sr, and corners with 14 Sr (Sr–As–Sr 115 to 180°).", "The crystal lies 26 meV per atom above another structure of this formula, one built by analogy with a form of Sc₃As₂, in space group Pnma. That structure has a formation energy of −1.357 eV per atom and 31.7 Å³ per atom, and is listed with 20 atoms in its primitive cell. On its own mesh of k-points, that structure's gap is 1.2 eV in r²SCAN+rVV10.", "No moments survive from a start with parallel spins.", "The band gap is indirect, from Γ to K. The least direct gap lies at Γ.", "At its size, the gap in r²SCAN+rVV10 is typically 20 to 40% too narrow, by our tests, and can be under half the real one."], "on_the_method": {"known_error": "On compounds with a large volume per atom in our tests, it missed measured formation enthalpies by 0.06 eV per atom and volumes by 1.7% on average. Its competing phases and elements may have used any of our builds. Put on one zero, their energies agreed within 0.13 meV per atom in nine of ten, but about one magnetic run in fifty ended in another state."}}, "run_times": {"relaxation_and_ground_state": ["The learned potential PET-MAD, first guess at the structure, which DFT may not use (5 atoms): 10 s on 4 vCPUs (AMD EPYC).", "r²SCAN+rVV10 single point, 2 runs (5 atoms): 9 s (75 k-points, spin-polarised) and 15 s (288 k-points) on 4 vCPUs (Intel Xeon).", "r²SCAN+rVV10 relaxation, 3 runs (5 atoms): from 8 s (72 k-points, 2 steps) to 14 s (75 k-points, 7 steps) on 4 vCPUs (Intel Xeon), summing to 34 s.", "r²SCAN+rVV10 single point with band energies, 3 runs (5 atoms, 144 k-points): from 7 s (bands at 11 k-points) to 21 s (bands at 105 k-points) on 4 vCPUs (Intel Xeon), summing to 37 s.", "Together these used 7.0 vCPU-minutes."]}}